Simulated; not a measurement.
{"formula": "Ce4Rh4Si3", "space_group": "C2/c", "property": "plasma frequency and Fermi velocity", "method": {"name": "r²SCAN", "program": "The DFT code and BoltzTraP2 26.3.1", "known_error": "In our tests on 28 metals, its plasma frequencies missed the measured ones by 13% in the median and were mostly too high, most of all in the magnets Fe and FeSn, at 1.7 and 2.6 times the measured."}, "notes": ["BoltzTraP2 interpolated the bands from 2731 irreducible k-points. The sums over the Fermi surface are at 300 K, without spin–orbit coupling. The plasma frequency is Drude's, unscreened. All electrons are taken to have one mean free path λ, which isn't calculated. Correlations that make electrons heavier are left out.", "These are the figures of the magnetic order that is given, and can change much with that order.", "Where Ce's 4f states lie at the Fermi level, their correlation can make the real velocity and plasma frequency far lower.", "The remaining notes are on the crystal's structure and ground state.", "r²SCAN leaves the 4f electron of trivalent Ce at the Fermi level, which can make an insulator a metal. A partly filled 4f shell has several states in r²SCAN, and a calculation can end in one that is up to 0.1 eV per atom above the lowest.", "r²SCAN can give a metal moments that are too large, or that the real one lacks, and can choose the wrong order."], "caution": "The crystal's structure or ground state is in some doubt; see the notes after the results.", "structure": {"cell": {"a": 20.477, "b": 5.753, "c": 7.945, "beta": 111.32}, "sites": [["Ce", "8f", 0.0652, 0.1453, 0.1698], ["Ce", "8f", 0.1707, 0.387, 0.903], ["Rh", "8f", 0.0621, 0.3628, 0.5213], ["Rh", "8f", 0.2178, 0.145, 0.3208], ["Si", "4e", 0, 0.6337, 0.25], ["Si", "8f", 0.1741, 0.1208, 0.5678]], "relaxed_in": "r²SCAN", "starting_structure": "a calculated one from the Materials Project"}, "values": {"plasma_frequency_eV": 1.4, "rms_fermi_velocity_1e5_m_per_s": 1.32, "resistivity_times_mean_free_path_1e-16_ohm_m2": 42.5, "lowest_plasma_frequency_eV": 1.23, "highest_plasma_frequency_eV": 1.54, "resistivity_times_mean_free_path_along_best_axis_1e-16_ohm_m2": 35.9, "resistivity_times_mean_free_path_along_worst_axis_1e-16_ohm_m2": 51.2, "spin_polarisation_of_current_percent": -59}, "ground_state": {"method": "r²SCAN", "program": "dft", "energy_above_hull_meV_per_atom": 0, "magnetic_order": "ferromagnetic", "kind_of_order_is_decided_in_this_method": false}, "notes_on_the_results": {"notes": ["The plasma frequency is 1.54 eV at 30° from the normal to the ab plane, 1.42 at 12° from [10−1] and 1.23 along b, with a root mean square of 1.40.", "The resistivity times λ is 35.9 × 10⁻¹⁶ Ω m² at 28° from [101], 43.1 at 22° from [10−1] and 51.2 along b, with a harmonic mean of 42.5.", "The mean plasma frequency is 0.64 eV for the majority spin and 1.25 eV for the minority spin, which add in squares. In these sums the two spins have 0.62 and 0.22 states per eV and atom, with root-mean-square velocities of 0.70 and 2.29 × 10⁵ m/s. With one relaxation time, the current's spin polarisation is 59%, in favour of the minority spin.", "The remaining notes are on the crystal's structure and ground state.", "The magnetic order is undecided, since the lowest states are too close to rank with confidence."]}, "run_times": {"this_property": ["r²SCAN single point with band energies, 26 runs (22 atoms, 240 k-points, spin-polarised): from 92 s (bands at 58 k-points) to 4.8 min (bands at 273 k-points) on 16 vCPUs, summing to 71 min.", "BoltzTraP2, band interpolation and Boltzmann transport, 5 runs (22 atoms): from 4 s (27 bands, 58 irreducible k-points) to 41 s (29 bands, 2,731 irreducible k-points) on 4 vCPUs (Intel Xeon), summing to 64 s.", "Together these used 19 vCPU-hours."]}}